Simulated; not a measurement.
{"formula": "C15H17Cl2NO2", "space_group": "P-1", "property": "electric field gradients and quadrupole couplings", "method": {"name": "r²SCAN+rVV10", "program": "dft", "known_error": "In our tests on 74 crystals, 83 quadrupole couplings of various elements lay typically 10% from the measured ones, and within 25% four times in five, though small ones can be far off."}, "notes": ["The gradients are for atoms at rest. Vzz is the tensor's principal value of largest size. A coupling is the size of eQVzz/h, for the isotope's tabulated quadrupole moment Q (Stone, IAEA, INDC(NDS)-0833, 2021). A site's number counts its element's sites in the structure's order.", "Our tests had no ²H, and no ¹⁴N in a molecule. Where water or a CH₃, NH₃ or NH₄ group turns, a measured coupling is an average, and can be far smaller.", "The remaining notes are on the crystal's structure and ground state.", "In a crystal of molecules, the gap in r²SCAN+rVV10 was typically 35 to 45% narrower than by G₀W₀ in our tests."], "caution": "Some of these results are doubtful; see the notes after them.", "structure": {"cell": {"a": 8.406, "b": 9.664, "c": 9.773, "alpha": 89.15, "beta": 112.7, "gamma": 104.58}, "sites": [["C", "2i", -0.0088, 0.0661, 0.1793], ["C", "2i", 0.0298, 0.6885, 0.843], ["C", "2i", 0.0516, 0.8044, 0.4537], ["C", "2i", 0.1041, 0.8321, 0.8365], ["C", "2i", 0.1465, 0.3556, 0.1692], ["C", "2i", 0.1655, 0.1129, 0.1881], ["C", "2i", 0.2026, 0.3258, 0.7681], ["C", "2i", 0.2276, 0.4693, 0.6964], ["C", "2i", 0.2248, 0.5122, 0.1718], ["C", "2i", 0.2561, 0.2697, 0.5666], ["C", "2i", 0.2459, 0.2564, 0.1845], ["C", "2i", 0.2686, 0.4327, 0.5622], ["C", "2i", 0.3773, 0.3027, 0.8819], ["C", "2i", 0.4359, 0.2399, 0.6572], ["C", "2i", 0.4829, 0.6933, 0.182], ["H", "2i", 0.0671, 0.0448, 0.8097], ["H", "2i", 0.0787, 0.7109, 0.5155], ["H", "2i", 0.1048, 0.6099, 0.8556], ["H", "2i", 0.0954, 0.897, 0.5348], ["H", "2i", 0.1054, 0.3146, 0.819], ["H", "2i", 0.1029, 0.5013, 0.658], ["H", "2i", 0.1324, 0.8251, 0.3874], ["H", "2i", 0.1699, 0.4535, 0.4582], ["H", "2i", 0.1999, 0.2133, 0.4555], ["H", "2i", 0.3319, 0.5566, 0.7742], ["H", "2i", 0.3476, 0.1967, 0.9216], ["H", "2i", 0.3834, 0.2902, 0.1957], ["H", "2i", 0.3998, 0.4953, 0.5696], ["H", "2i", 0.3823, 0.7453, 0.1124], ["H", "2i", 0.4344, 0.3817, 0.9785], ["H", "2i", 0.4134, 0.1236, 0.6598], ["H", "2i", 0.4685, 0.7232, 0.3948], ["O", "2i", 0.1478, 0.6023, 0.1741], ["O", "2i", 0.3893, 0.5412, 0.173], ["N", "2i", 0.1359, 0.214, 0.6435], ["Cl", "2i", 0.2881, -0.0116, 0.2095], ["Cl", "2i", 0.3216, 0.8865, 0.8472]], "relaxed_in": "r²SCAN+rVV10", "starting_structure": "a measured one from the Crystallography Open Database"}, "values": {"sites": {"C1": {"Vzz_1e21_V_per_m2": 2.53, "asymmetry": 0.36}, "C2": {"Vzz_1e21_V_per_m2": 2.73, "asymmetry": 0.17}, "C3": {"Vzz_1e21_V_per_m2": 2.25, "asymmetry": 0.24}, "C4": {"Vzz_1e21_V_per_m2": -3.44, "asymmetry": 0.56}, "C5": {"Vzz_1e21_V_per_m2": 2.21, "asymmetry": 0.57}, "C6": {"Vzz_1e21_V_per_m2": -3.4, "asymmetry": 0.61}, "C7": {"Vzz_1e21_V_per_m2": 1.94, "asymmetry": 0.53}, "C8": {"Vzz_1e21_V_per_m2": 0.68, "asymmetry": 0.73}, "C9": {"Vzz_1e21_V_per_m2": -3.2, "asymmetry": 0.96}, "C10": {"Vzz_1e21_V_per_m2": 1.94, "asymmetry": 0.4}, "C11": {"Vzz_1e21_V_per_m2": 2.56, "asymmetry": 0.19}, "C12": {"Vzz_1e21_V_per_m2": 0.71, "asymmetry": 0.94}, "C13": {"Vzz_1e21_V_per_m2": 0.61, "asymmetry": 0.92}, "C14": {"Vzz_1e21_V_per_m2": 0.67, "asymmetry": 0.86}, "C15": {"Vzz_1e21_V_per_m2": 5.16, "asymmetry": 0.13}, "H1": {"Vzz_1e21_V_per_m2": 2.78, "asymmetry": 0.09, "isotope": "2H", "quadrupole_coupling_size_MHz": 0.192, "highest_NQR_line_MHz": 0.148}, "H2": {"Vzz_1e21_V_per_m2": 2.64, "asymmetry": 0.07, "isotope": "2H", "quadrupole_coupling_size_MHz": 0.182, "highest_NQR_line_MHz": 0.14}, "H3": {"Vzz_1e21_V_per_m2": 2.89, "asymmetry": 0.05, "isotope": "2H", "quadrupole_coupling_size_MHz": 0.2, "highest_NQR_line_MHz": 0.152}, "H4": {"Vzz_1e21_V_per_m2": 2.73, "asymmetry": 0.05, "isotope": "2H", "quadrupole_coupling_size_MHz": 0.189, "highest_NQR_line_MHz": 0.144}, "H5": {"Vzz_1e21_V_per_m2": 2.64, "asymmetry": 0.04, "isotope": "2H", "quadrupole_coupling_size_MHz": 0.182, "highest_NQR_line_MHz": 0.138}, "H6": {"Vzz_1e21_V_per_m2": 2.8, "asymmetry": 0.02, "isotope": "2H", "quadrupole_coupling_size_MHz": 0.193, "highest_NQR_line_MHz": 0.146}, "H7": {"Vzz_1e21_V_per_m2": 2.75, "asymmetry": 0.07, "isotope": "2H", "quadrupole_coupling_size_MHz": 0.19, "highest_NQR_line_MHz": 0.146}, "H8": {"Vzz_1e21_V_per_m2": 2.8, "asymmetry": 0.02, "isotope": "2H", "quadrupole_coupling_size_MHz": 0.194, "highest_NQR_line_MHz": 0.146}, "H9": {"Vzz_1e21_V_per_m2": 2.74, "asymmetry": 0.03, "isotope": "2H", "quadrupole_coupling_size_MHz": 0.19, "highest_NQR_line_MHz": 0.144}, "H10": {"Vzz_1e21_V_per_m2": 2.82, "asymmetry": 0.02, "isotope": "2H", "quadrupole_coupling_size_MHz": 0.195, "highest_NQR_line_MHz": 0.147}, "H11": {"Vzz_1e21_V_per_m2": 2.74, "asymmetry": 0.03, "isotope": "2H", "quadrupole_coupling_size_MHz": 0.189, "highest_NQR_line_MHz": 0.143}, "H12": {"Vzz_1e21_V_per_m2": 2.9, "asymmetry": 0.06, "isotope": "2H", "quadrupole_coupling_size_MHz": 0.2, "highest_NQR_line_MHz": 0.153}, "H13": {"Vzz_1e21_V_per_m2": 2.81, "asymmetry": 0.01, "isotope": "2H", "quadrupole_coupling_size_MHz": 0.194, "highest_NQR_line_MHz": 0.146}, "H14": {"Vzz_1e21_V_per_m2": 2.66, "asymmetry": 0.08, "isotope": "2H", "quadrupole_coupling_size_MHz": 0.184, "highest_NQR_line_MHz": 0.141}, "H15": {"Vzz_1e21_V_per_m2": 2.75, "asymmetry": 0.02, "isotope": "2H", "quadrupole_coupling_size_MHz": 0.19, "highest_NQR_line_MHz": 0.143}, "H16": {"Vzz_1e21_V_per_m2": 2.73, "asymmetry": 0.04, "isotope": "2H", "quadrupole_coupling_size_MHz": 0.189, "highest_NQR_line_MHz": 0.143}, "H17": {"Vzz_1e21_V_per_m2": 2.74, "asymmetry": 0.02, "isotope": "2H", "quadrupole_coupling_size_MHz": 0.189, "highest_NQR_line_MHz": 0.143}, "O1": {"Vzz_1e21_V_per_m2": -14.8, "asymmetry": 0.01, "isotope": "17O", "quadrupole_coupling_size_MHz": 9.18, "highest_NQR_line_MHz": 2.75}, "O2": {"Vzz_1e21_V_per_m2": 15.0, "asymmetry": 0.32, "isotope": "17O", "quadrupole_coupling_size_MHz": 9.29, "highest_NQR_line_MHz": 2.73}, "N": {"Vzz_1e21_V_per_m2": -10.9, "asymmetry": 0.05, "isotope": "14N", "quadrupole_coupling_size_MHz": 5.38, "highest_NQR_line_MHz": 4.11}, "Cl1": {"Vzz_1e21_V_per_m2": 35.6, "asymmetry": 0.12, "Vzz_axis": "towards a neighbouring C", "isotope": "35Cl", "quadrupole_coupling_size_MHz": 70.3, "highest_NQR_line_MHz": 35.2}, "Cl2": {"Vzz_1e21_V_per_m2": 35.4, "asymmetry": 0.11, "Vzz_axis": "towards a neighbouring C", "isotope": "35Cl", "quadrupole_coupling_size_MHz": 70.0, "highest_NQR_line_MHz": 35.1}}}, "ground_state": {"method": "r²SCAN+rVV10", "program": "dft", "energy_above_hull_meV_per_atom": 217, "magnetic_order": "none"}, "notes_on_the_results": {"notes": ["By Löwdin's projections, Cl1's p orbital along the axis of Vzz holds 1.26 electrons, and the two across it 1.93 each on average; Cl2's p orbital along the axis of Vzz holds 1.27 electrons, and the two across it 1.93 each on average. These counts move charge from anions to cations, so they compare only between sites with like neighbours, and to about 0.03 electron. In our tests such counts followed large changes of a gradient, but not always those of about 10%.", "Where the asymmetry is near 1, Vzz's sign and axis say little.", "The remaining notes are on the crystal's structure and ground state.", "Its volume ends 7% smaller than in the measured structure from which it began. The calculation leaves out thermal and zero-point expansion."]}, "run_times": {"this_property": ["r²SCAN+rVV10 single point with electric field gradients (74 atoms, 60 k-points): 45 s on 16 vCPUs (Intel Xeon).", "r²SCAN+rVV10 single point (74 atoms, 60 k-points): 52 s on 16 vCPUs (AMD EPYC).", "Together these used 26 vCPU-minutes."]}}